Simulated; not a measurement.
{"formula": "Sr3CoTa2O9", "space_group": "P-3m1", "property": "altermagnetism and spin splitting", "method": {"name": "r²SCAN+U (U = 2.3 eV on Co)", "program": "dft", "known_error": "Its classing of a given order agreed with a second analysis for all 137 antiferromagnets in our tests, so it is as sure as the calculated order and structure."}, "notes": ["These values belong to the calculated collinear order, which may well not be the real one, and another order would have others.", "The values leave out spin–orbit coupling.", "The remaining notes are on the crystal's structure and ground state.", "In our tests on oxides, the gap in r²SCAN with a U missed measured ones by 0.5 eV on average, and was about as often too wide as too narrow.", "r²SCAN+U can choose the wrong magnetic order, or give one to a crystal that really has none."], "values": {"is_altermagnet": false, "largest_spin_moment_within_a_sphere_μB": 2.62}, "structure": {"cell": {"a": 5.663, "c": 6.984}, "sites": [["Sr", "1a", 0, 0, 0], ["Sr", "2d", "1/3", "2/3", 0.3406], ["Co", "1b", 0, 0, 0.5], ["Ta", "2d", "1/3", "2/3", 0.8229], ["O", "3e", 0.5, 0, 0], ["O", "6i", 0.17, 0.83, 0.6735]], "relaxed_in": "r²SCAN+U (U = 2.3 eV on Co)", "starting_structure": "a calculated one, made by putting other elements into a structure from the Materials Project or the Crystallography Open Database and relaxing it with the learned potential PET-OMat"}, "ground_state": {"method": "r²SCAN+U", "program": "dft", "energy_above_hull_meV_per_atom": 0, "magnetic_order": "antiferromagnetic"}, "notes_on_the_results": {"notes": ["In the calculated order, spins are opposed in 2/3 of the Co–Co pairs at 5.66 Å and in none at 6.98 Å. The real crystal's pattern can be another.", "It isn't an altermagnet, since a translation takes one spin's atoms to the other's, which makes the two spins' bands the same at every k-point. None of the orders that were searched is one."]}}